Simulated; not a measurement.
{"formula": "NaCaBiF6", "space_group": "P3", "property": "Bader charges", "method": {"name": "r²SCAN, with Bader's analysis of the density", "program": "our DFT code", "known_error": "In our tests on over 100 crystals, our DFT code's and VASP's mean charges of an element differed by 0.01 e in the median, and by about 0.3 e at most, in perchlorates, where our DFT code's match a calculation with all the electrons."}, "notes": ["A Bader charge is not an oxidation state: in a salt it's usually smaller, and in an alloy it also counts how the atoms share the space.", "Our own script averages the atoms' charges, and gives any maximum of the density on a bond between two like atoms of a non-metal or metalloid to those atoms.", "The values leave out spin–orbit coupling.", "The remaining notes are on the crystal's structure and ground state.", "Without spin–orbit coupling, the gap in r²SCAN of a compound of Pb, Bi or Po can be far wider than the real one, as it is in PbTe and Bi₂Te₃.", "With spin–orbit coupling a gap in r²SCAN is usually too narrow, so it needn't be nearer the real one than the gap without."], "values": {"mean_charges_e": {"Na": 0.91, "Ca": 1.7, "Bi": 2.27, "F": -0.81}, "mean_basin_volumes_Å3": {"Na": 8.5, "Ca": 11.2, "Bi": 15.1, "F": 13.4}}, "structure": {"cell": {"a": 6.03, "c": 3.659}, "sites": [["Na", "1a", 0, 0, 0], ["Ca", "1b", "1/3", "2/3", 0.2523], ["Bi", "1c", "2/3", "1/3", 0.7309], ["F", "3d", 0.0817, 0.6942, 0.7483], ["F", "3d", 0.3884, 0.084, 0.2428]], "relaxed_in": "r²SCAN", "starting_structure": "a calculated one, made by putting other elements into a structure from the Materials Project or the Crystallography Open Database and relaxing it with the learned potential PET-OMat"}, "ground_state": {"method": "r²SCAN", "program": "our DFT code", "energy_above_hull_meV_per_atom": 0, "magnetic_order": "none"}, "run_times": {"this_property": ["Our DFT code, r²SCAN single point with Bader charges (9 atoms, 360 k-points): 22 s on 4 vCPUs (Intel Xeon)."]}}